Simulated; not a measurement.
{"formula": "Sc2Cr2Ge2C", "space_group": "C2/m", "property": "magnetic ground state among collinear orders", "method": {"name": "r²SCAN", "program": "dft", "known_error": "On metals of V to Ni other than oxides and halides in our tests, it told rightly whether a magnet has a net moment or is an antiferromagnet in 82 of 96, made strong magnets' net moments 14% too large on average, and gave moments to 13 of 22 that have no magnetic order. Its competing phases and elements may have used any of our builds. Put on one zero, their energies agreed within 0.13 meV per atom in nine of ten, but about one magnetic run in fifty ended in another state."}, "notes": ["The moments are spins alone, and a site's is that within a sphere whose radius is about 0.4 of its atom's shortest bond.", "r²SCAN puts the magnetic metals Cr, Fe and Co too low in energy beside many of their compounds, so one that has been made can seem unstable, most of all where that element is among its competing phases.", "Plain r²SCAN's moments in the antiferromagnetic metals that we tested were about right where the measured ones are large, but 1 to 2 μB too high where those are about 2 μB or less. Plain r²SCAN also gives moments, small or large, to many metals that have no magnetic order."], "caution": "Some of these results are doubtful; see the notes after them.", "structure": {"cell": {"a": 10.395, "b": 3.685, "c": 6.729, "beta": 123.91}, "sites": [["Sc", "4i", 0.436, 0, 0.7206], ["Cr", "4i", 0.2038, 0, 0.0744], ["Ge", "4i", 0.1418, 0, 0.6568], ["C", "2a", 0, 0, 0]], "relaxed_in": "r²SCAN", "starting_structure": "a calculated one from the Alexandria database"}, "values": {"magnetic_order": "antiferromagnetic", "kind_of_order_is_decided_in_this_method": true, "net_moment_μB_per_formula_unit": 0.0, "site_moments_μB": {"Sc": [0.04, -0.04], "Cr": [1.68, -1.68], "C": [0.16, -0.16]}, "list_of_orders": [{"order": "the ground state's order (spins opposed in all of the Cr–Cr pairs at 2.53 Å, none at 3.77 Å, none at 5.57 Å and all at 5.60 Å)", "energy_meV_per_magnetic_atom": -131}, {"order": "spins opposed in all of the Cr–Cr pairs at 2.53 Å, none at 3.77 Å, all at 5.57 Å and none at 5.60 Å", "energy_meV_per_magnetic_atom": -125}, {"order": "spins opposed in all of the Cr–Cr pairs at 2.53 Å, all at 3.77 Å, all at 5.57 Å and all at 5.60 Å", "energy_meV_per_magnetic_atom": -111}, {"order": "spins opposed in all of the Cr–Cr pairs at 2.53 Å, all at 3.77 Å, none at 5.57 Å and none at 5.60 Å", "energy_meV_per_magnetic_atom": -94}, {"order": "no moments", "energy_meV_per_magnetic_atom": 0}]}, "ground_state": {"method": "r²SCAN", "program": "dft", "energy_above_hull_meV_per_atom": 46}, "notes_on_the_results": {"notes": ["By their coarse meshes of k-points, the list's energies can be several meV off.", "The crystal lies 46 meV per atom above another structure of this formula, one from Alexandria in space group I4/mmm.", "Spins are opposed in all of the Cr–Cr pairs at 2.53 Å.", "This is the lowest state found from 27 collinear starts. The list's distances and energies, per Cr, are from rougher runs with fewer k-points, on one structure close to the final one. With the two compared states relaxed and with the full k-points, this state lies 61 meV per Cr below the state without moments. The list leaves out further states, from −2.2 up."]}}